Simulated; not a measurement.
{"formula": "Cs3Cu2F7", "space_group": "I4/mmm", "property": "relaxed structure and formation energy", "method": {"name": "r²SCAN+U (U = 3 eV on Cu)", "program": "dft", "known_error": "On oxides, oxysalts and halides of mono- and divalent Cu in our tests, each left out of the fit of its elements' energies, it missed measured formation enthalpies by 0.02 eV per atom on average. Its competing phases and elements may have used any of our builds. Put on one zero, their energies agreed within 0.13 meV per atom in nine of ten, but about one magnetic run in fifty ended in another state."}, "notes": ["A learned potential took the relaxation's first steps, and DFT finished it. No distortion of lower symmetry was looked for, except any that an order of spins or orbitals brings, so the crystal may be unstable against one.", "The hull is built from a list of measured and predicted phases of these elements, in the same method. Most of those were relaxed by a learned potential and then loosely by DFT, which in a few left the potential's cell as it was.", "The energies of the metals with a U, and of O₂, F₂ and Cl₂, each have a shift that is fitted to measured formation enthalpies.", "A label such as Cs1 counts that element's sites, in the structure's order.", "The formation energy is relative to bcc Cs, Cu's fitted energy and F₂'s fitted energy.", "Our list of phases has no other structure of this formula, so none was compared.", "Its gap is called direct or indirect in the zone of the magnetic cell, which is twice as large as the crystal's primitive cell and folds its bands.", "In our tests on five chlorides and bromides, the gap in r²SCAN with a U was up to 1.5 eV too narrow. We have tested no fluoride, whose gap may be several eV too narrow.", "r²SCAN+U can choose the wrong magnetic order, or give one to a crystal that really has none."], "caution": "Some of these results are doubtful; see the notes after them.", "values": {"formation_energy_eV_per_atom": -2.446, "energy_above_hull_meV_per_atom": 46, "band_gap_eV": 2.02, "gap_is_direct": true, "least_direct_gap_eV": 2.02, "density_g_per_cm3": 5.28, "volume_Å3_per_atom": 17.27, "magnetic_order": "antiferromagnetic", "kind_of_order_is_decided_in_this_method": true, "net_moment_μB_per_formula_unit": 0.0, "dimensions_of_bonding": 3, "is_polar": false, "nearest_neighbours_Å": {"Cu–F": 1.88, "Cs–F": 2.96}, "neighbours": {"Cs1": "12 F (8 at 2.97 and 4 at 3.06 Å) [CsF₁₂ cuboctahedron]", "Cs2": "9 F (4 at 2.96, 4 at 3.07 and 1 at 3.15 Å)", "Cu": "6 F (1 at 1.88, 1 at 1.98 and 4 at 2.16 Å) [CuF₆ octahedron, uneven bonds]", "F1": "2 Cu at 1.98 Å (180° apart) and 4 Cs at 3.06 Å", "F2": "1 Cu at 1.88 Å and 5 Cs (4 at 3.07 and 1 at 3.15 Å)", "F3": "2 Cu at 2.16 Å (177° apart) and 4 Cs (2 at 2.96 and 2 at 2.97 Å)"}, "shortest_distances_of_other_pairs_Å": {"Cs–Cu": 3.64, "Cu–Cu": 3.95}, "lowest_mixture_of_other_formulas": [{"formula": "Cs7Cu6F19", "space_group": "P2_1/c", "share_of_atoms": 0.533, "formation_energy_eV_per_atom": -2.425, "structure_is_from": "the Materials Project"}, {"formula": "Cs2CuF4", "space_group": "Cmce", "share_of_atoms": 0.467, "formation_energy_eV_per_atom": -2.568, "structure_is_by_analogy": true}], "energy_above_that_mixture_meV_per_atom": 46}, "structure": {"cell": {"a": 4.327, "c": 22.136}, "sites": [["Cs", "2a", 0, 0, 0], ["Cs", "4e", 0, 0, 0.1833], ["Cu", "4e", 0, 0, 0.4107], ["F", "2b", 0, 0, 0.5], ["F", "4e", 0, 0, 0.3258], ["F", "8g", 0, 0.5, 0.0919]], "relaxed_in": "r²SCAN+U (U = 3 eV on Cu)", "before_relaxation": {"source": "a calculated one from the Alexandria database", "space_group": "I4/mmm", "cell": {"a": 4.314, "c": 22.925}, "sites": [["Cs", "2a", 0, 0, 0], ["Cs", "4e", 0, 0, 0.1839], ["Cu", "4e", 0, 0, 0.4097], ["F", "2b", 0, 0, 0.5], ["F", "4e", 0, 0, 0.3235], ["F", "8g", 0, 0.5, 0.0923]]}}, "notes_on_the_results": {"notes": ["Through its 6 F, Cu shares corners with 5 Cu (Cu–F–Cu 177 to 180°). That count leaves out Cs.", "The relaxed crystal is itself among the listed phases, one built by analogy.", "In rougher runs, whose k-points may differ, another magnetic order lies only 2.9 meV per Cu above the one that is given, and has a gap in r²SCAN+U that is about 0.4 eV narrower.", "Occupations of the d shells' natural orbitals, out of 1 for each spin, with U = 3 eV on Cu: Cu, majority 1.00 × 3, 0.99 × 2 and minority 1.00 × 4, 0.20.", "The electrons with a U may settle in several states, and this is the lowest that a search found in this cell."]}, "run_times": {"relaxation_and_ground_state": ["The learned potential PET-MAD, first guess at the structure, which DFT may not use (12 atoms): 16 s on 4 vCPUs (AMD EPYC).", "r²SCAN+U single point, 16 runs: from 7 s (12 atoms, 49 k-points, light settings) to 29 s (24 atoms, 15 k-points, spin-polarised, light settings) on 4 vCPUs (Intel Xeon), summing to 4.8 min.", "r²SCAN+U single point, 3 runs (24 atoms, spin-polarised): from 13 s (36 k-points, light settings) to 40 s (100 k-points) on 16 vCPUs (Intel Xeon), summing to 68 s.", "r²SCAN+U search for the lowest filling of the orbitals, 2 runs (spin-polarised, light settings): 24 s (12 atoms, 25 k-points) and 51 s (24 atoms, 9 k-points) on 4 vCPUs (Intel Xeon).", "r²SCAN+U relaxation (12 atoms, 49 k-points, spin-polarised, 6 steps): 32 s on 4 vCPUs (Intel Xeon).", "r²SCAN+U single point with band energies, 2 runs (24 atoms, 100 k-points, spin-polarised): 24 s (bands at 11 k-points) and 49 s (bands at 48 k-points) on 16 vCPUs (Intel Xeon).", "Together these used 65 vCPU-minutes."]}}